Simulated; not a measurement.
{"formula": "Sr2Cu4SbAs3", "space_group": "P-4m2", "property": "Bader charges", "method": {"name": "r²SCAN, with Bader's analysis of the density", "program": "our DFT code", "known_error": "In our tests on over 100 crystals, our DFT code's and VASP's mean charges of an element differed by 0.01 e in the median, and by about 0.3 e at most, in perchlorates, where our DFT code's match a calculation with all the electrons."}, "notes": ["Sites are numbered by element in the order of the structure's list, and are given only where an element's atoms differ by 0.05 e or more.", "A Bader charge is not an oxidation state: in a salt it's usually smaller, and in an alloy it also counts how the atoms share the space.", "Our own script averages the atoms' charges, and gives any maximum of the density on a bond between two like atoms of a non-metal or metalloid to those atoms.", "Electrons between the atoms, as in an electride, count as an atom's unless the density has a maximum there.", "The values leave out spin–orbit coupling."], "values": {"mean_charges_e": {"Sr": 1.42, "Cu": 0.01, "Sb": -0.23, "As": -0.88}, "charges_of_unlike_sites_e": {"Cu1": 0.1, "Cu2": 0.1, "Cu3": -0.08, "As1": -0.61, "As2": -1.02}, "mean_basin_volumes_Å3": {"Sr": 18.3, "Cu": 15.1, "Sb": 25.7, "As": 24.3}}, "structure": {"cell": {"a": 4.344, "c": 10.347}, "sites": [["Sr", "2g", 0, 0.5, 0.2331], ["Cu", "1a", 0, 0, 0], ["Cu", "1b", 0.5, 0.5, 0], ["Cu", "2g", 0, 0.5, 0.6402], ["Sb", "1c", 0.5, 0.5, 0.5], ["As", "1d", 0, 0, 0.5], ["As", "2g", 0, 0.5, 0.873]], "relaxed_in": "r²SCAN", "starting_structure": "a calculated one from the Alexandria database"}, "ground_state": {"method": "r²SCAN", "program": "our DFT code", "energy_above_hull_meV_per_atom": 17, "magnetic_order": "none"}, "run_times": {"this_property": ["Our DFT code, r²SCAN single point with Bader charges (10 atoms, 432 k-points): 47 s on 4 vCPUs (AMD EPYC)."]}}